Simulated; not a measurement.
{"formula": "Li2AcPuO6", "space_group": "R-3", "property": "refractive index and optical absorption", "method": {"name": "r²SCAN by independent particles, moved to HSE06's gap, without excitons, local fields, phonons or spin–orbit coupling", "program": "dft", "known_error": "We have no test on magnets, and in our tests on 54 other crystals with direct gaps over 1.2 eV, it missed the refractive index measured below the gap by 3% on average."}, "notes": ["In a magnet one shift for all transitions is crude, and those within an ion's own shell, which colour many such crystals, are missing. With Pu, spin–orbit coupling could lower the edge by anything from almost nothing to about 1.2 eV, and no value from this spectrum is corrected for that. If p, d or f levels of Pu form a band edge, spin–orbit coupling mixes them, which can brighten a weak or forbidden transition, though not one that parity forbids. r²SCAN misplaces the f levels of Pu, so the transitions from or to them are unreliable.", "Spin–orbit coupling, which is left out, splits a partly filled f shell, and may change the gap and this spectrum markedly.", "The onsets share the error of HSE06's gap. We have no test on such magnets, and in our tests on four magnetic dioxides of actinides HSE06 missed the measured gap by 0.3 eV on average.", "The remaining notes are on the crystal's structure and ground state.", "A partly filled 5f shell has several states in r²SCAN, and a calculation can end in one that is up to 0.1 eV per atom above the lowest, with another gap and another ranking of the magnetic orders.", "r²SCAN puts the filled 5f levels of plutonium too high and the empty ones too low, so the real gap may be much wider than r²SCAN's, as it was by 1.5 to 2 eV in our tests of three dioxides.", "With spin–orbit coupling a gap in r²SCAN is usually too narrow, so it needn't be nearer the real one than the gap without.", "r²SCAN can choose the wrong magnetic order, or give one to a crystal that really has none."], "caution": "The crystal's structure or ground state is in some doubt; see the notes after the results.", "values": {"refractive_index_at_long_wavelengths": 2.12, "electronic_permittivity": 4.5, "refractive_index_at_589_nm": 2.22, "refractive_index_at_589_nm_by_polarisation": {"across c": 2.22, "along c": 2.23}, "birefringence_at_long_wavelengths": 0.015, "birefringence_at_589_nm": 0.011, "abbe_number": 13, "onset_of_direct_absorption_at_1_per_μm_eV": 3.44, "onset_above_band_gap_eV": 0.07, "onset_of_direct_absorption_at_10_per_μm_eV": 3.53, "direct_absorption_at_589_nm_per_μm": 0, "efficiency_of_an_ideal_solar_cell_0.5_μm_thick_by_direct_absorption_percent": 1.5}, "structure": {"cell": {"a": 5.327, "c": 17.023}, "sites": [["Li", "6c", 0, 0, 0.1944], ["Ac", "3a", 0, 0, 0], ["Pu", "3b", 0, 0, 0.5], ["O", "18f", 0.0011, 0.3104, 0.5662]], "relaxed_in": "r²SCAN", "starting_structure": "a calculated one from the Alexandria database"}, "ground_state": {"method": "r²SCAN", "program": "dft", "energy_above_hull_meV_per_atom": 11, "magnetic_order": "antiferromagnetic"}, "notes_on_the_results": {"notes": ["Every transition is moved up by 1.18 eV, which makes the least direct gap 3.43 eV, as in HSE06. The band gap in HSE06 is 3.37 eV, and without phonons nothing is absorbed between the two.", "The transition across r²SCAN's least direct gap is forbidden or nearly so: its Kane energy 2|p|²/m is under 0.01 eV. The first transition at that point whose mean Kane energy is 1 eV or more lies 2.90 eV higher.", "The polarisations' onsets lie close together: their spread, from where one reaches 1 per μm to where all do, is 0.01 eV.", "Up to 10 eV, the mean ε₂, smoothed by 0.1 eV, has 5 peaks, of which the lowest in energy and the most prominent are 4.6 at 4.2 eV, 6.3 at 6.3 eV, 5.6 at 7.1 eV and 3.5 at 8.6 eV.", "The remaining notes are on the crystal's structure and ground state.", "The ground state's moments on plutonium are the spins alone, without the orbital moments that spin–orbit coupling brings. The real moments on plutonium, and their order, may be quite different, or they may vanish."]}, "run_times": {"this_property": ["HSE06 single point with band energies, 2 runs (20 atoms, 32 k-points, bands at 3 k-points, spin-polarised): 4.2 to 4.9 min each on 32 vCPUs (Intel Xeon).", "PBEsol+U single point, 2 runs (20 atoms, 16 k-points, spin-polarised): 18 to 20 s each on 4 vCPUs (Intel Xeon).", "PBEsol+U search for the lowest filling of the orbitals (20 atoms, 16 k-points, spin-polarised, light settings): 38 s on 4 vCPUs (Intel Xeon).", "r²SCAN single point with independent-particle optics, 2 runs (20 atoms, 196 k-points, spin-polarised): 63 s (1 k-point for the optics, 77 empty bands) and 13 min (108 empty bands, k·p interpolation between the k-points) on 16 vCPUs (Intel Xeon).", "Together these used 8.7 vCPU-hours."]}}